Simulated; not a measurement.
{"formula": "La8P3OSe4", "space_group": "R-3m", "property": "Bader charges", "method": {"name": "r²SCAN+rVV10, with Bader's analysis of the density", "program": "our DFT code", "known_error": "In our tests on over 100 crystals, our DFT code's and VASP's mean charges of an element differed by 0.01 e in the median, and by about 0.3 e at most, in perchlorates, where our DFT code's match a calculation with all the electrons."}, "notes": ["A Bader charge is not an oxidation state: in a salt it's usually smaller, and in an alloy it also counts how the atoms share the space.", "Our own script averages the atoms' charges, and gives any maximum of the density on a bond between two like atoms of a non-metal or metalloid to those atoms.", "Electrons between the atoms, as in an electride, count as an atom's unless the density has a maximum there."], "values": {"mean_charges_e": {"La": 1.6, "P": -1.88, "O": -1.49, "Se": -1.42}, "mean_basin_volumes_Å3": {"La": 22.9, "P": 30.7, "O": 17.8, "Se": 32.8}}, "structure": {"cell": {"a": 8.362, "c": 21.004}, "sites": [["La", "6c", 0, 0, 0.2449], ["La", "18h", 0.1603, 0.8397, 0.5746], ["P", "9d", 0.5, 0, 0.5], ["O", "3b", 0, 0, 0.5], ["Se", "3a", 0, 0, 0], ["Se", "9e", 0.5, 0, 0]], "relaxed_in": "r²SCAN+rVV10", "starting_structure": "a calculated one from the Alexandria database"}, "ground_state": {"method": "r²SCAN+rVV10", "program": "our DFT code", "energy_above_hull_meV_per_atom": 72, "magnetic_order": "none"}, "run_times": {"this_property": ["Our DFT code, r²SCAN+rVV10 single point with Bader charges (16 atoms, 8×8×8 k-mesh): 19 s on 16 vCPUs (AMD EPYC)."]}}